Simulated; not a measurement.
{"formula": "C20H13BrO2S", "space_group": "P-1", "property": "electric field gradients and quadrupole couplings", "method": {"name": "r²SCAN+rVV10", "program": "dft", "known_error": "In our tests on 74 crystals, 83 quadrupole couplings of various elements lay typically 10% from the measured ones, and within 25% four times in five, though small ones can be far off."}, "notes": ["The gradients are for atoms at rest. Vzz is the tensor's principal value of largest size. A coupling is the size of eQVzz/h, for the isotope's tabulated quadrupole moment Q (Stone, IAEA, INDC(NDS)-0833, 2021). A site's number counts its element's sites in the structure's order.", "Our tests had no ²H. Where water or a CH₃, NH₃ or NH₄ group turns, a measured coupling is an average, and can be far smaller.", "The remaining notes are on the crystal's structure and ground state.", "In a crystal of molecules, the gap in r²SCAN+rVV10 was typically 35 to 45% narrower than by G₀W₀ in our tests."], "caution": "Some of these results are doubtful; see the notes after them.", "values": {"sites": {"C1": {"Vzz_1e21_V_per_m2": 2.8, "asymmetry": 0.12}, "C2": {"Vzz_1e21_V_per_m2": -3.38, "asymmetry": 0.57}, "C3": {"Vzz_1e21_V_per_m2": -2.28, "asymmetry": 0.4}, "C4": {"Vzz_1e21_V_per_m2": 1.11, "asymmetry": 0.42}, "C5": {"Vzz_1e21_V_per_m2": -3.4, "asymmetry": 0.66}, "C6": {"Vzz_1e21_V_per_m2": 2.9, "asymmetry": 0.19}, "C7": {"Vzz_1e21_V_per_m2": 2.05, "asymmetry": 0.9}, "C8": {"Vzz_1e21_V_per_m2": 2.75, "asymmetry": 0.23}, "C9": {"Vzz_1e21_V_per_m2": 1.92, "asymmetry": 0.59}, "C10": {"Vzz_1e21_V_per_m2": 2.31, "asymmetry": 0.16}, "C11": {"Vzz_1e21_V_per_m2": 2.81, "asymmetry": 0.18}, "C12": {"Vzz_1e21_V_per_m2": 3.08, "asymmetry": 0.22}, "C13": {"Vzz_1e21_V_per_m2": 3.13, "asymmetry": 0.05}, "C14": {"Vzz_1e21_V_per_m2": 2.01, "asymmetry": 0.33}, "C15": {"Vzz_1e21_V_per_m2": 2.23, "asymmetry": 0.27}, "C16": {"Vzz_1e21_V_per_m2": 3.38, "asymmetry": 0.03}, "C17": {"Vzz_1e21_V_per_m2": 3.2, "asymmetry": 0.06}, "C18": {"Vzz_1e21_V_per_m2": -3.25, "asymmetry": 0.85}, "C19": {"Vzz_1e21_V_per_m2": 3.05, "asymmetry": 0.11}, "C20": {"Vzz_1e21_V_per_m2": 3.1, "asymmetry": 0.15}, "H1": {"Vzz_1e21_V_per_m2": 2.85, "asymmetry": 0.07, "isotope": "2H", "quadrupole_coupling_size_MHz": 0.197, "highest_NQR_line_MHz": 0.151}, "H2": {"Vzz_1e21_V_per_m2": 2.9, "asymmetry": 0.06, "isotope": "2H", "quadrupole_coupling_size_MHz": 0.2, "highest_NQR_line_MHz": 0.153}, "H3": {"Vzz_1e21_V_per_m2": 2.85, "asymmetry": 0.04, "isotope": "2H", "quadrupole_coupling_size_MHz": 0.197, "highest_NQR_line_MHz": 0.15}, "H4": {"Vzz_1e21_V_per_m2": 2.94, "asymmetry": 0.06, "isotope": "2H", "quadrupole_coupling_size_MHz": 0.203, "highest_NQR_line_MHz": 0.156}, "H5": {"Vzz_1e21_V_per_m2": 2.88, "asymmetry": 0.06, "isotope": "2H", "quadrupole_coupling_size_MHz": 0.199, "highest_NQR_line_MHz": 0.152}, "H6": {"Vzz_1e21_V_per_m2": 2.93, "asymmetry": 0.06, "isotope": "2H", "quadrupole_coupling_size_MHz": 0.202, "highest_NQR_line_MHz": 0.155}, "H7": {"Vzz_1e21_V_per_m2": 2.81, "asymmetry": 0.08, "isotope": "2H", "quadrupole_coupling_size_MHz": 0.194, "highest_NQR_line_MHz": 0.149}, "H8": {"Vzz_1e21_V_per_m2": 2.91, "asymmetry": 0.06, "isotope": "2H", "quadrupole_coupling_size_MHz": 0.201, "highest_NQR_line_MHz": 0.154}, "H9": {"Vzz_1e21_V_per_m2": 2.89, "asymmetry": 0.08, "isotope": "2H", "quadrupole_coupling_size_MHz": 0.2, "highest_NQR_line_MHz": 0.154}, "H10": {"Vzz_1e21_V_per_m2": 2.93, "asymmetry": 0.05, "isotope": "2H", "quadrupole_coupling_size_MHz": 0.202, "highest_NQR_line_MHz": 0.154}, "H11": {"Vzz_1e21_V_per_m2": 2.86, "asymmetry": 0.07, "isotope": "2H", "quadrupole_coupling_size_MHz": 0.198, "highest_NQR_line_MHz": 0.152}, "H12": {"Vzz_1e21_V_per_m2": 2.89, "asymmetry": 0.06, "isotope": "2H", "quadrupole_coupling_size_MHz": 0.2, "highest_NQR_line_MHz": 0.153}, "H13": {"Vzz_1e21_V_per_m2": 2.85, "asymmetry": 0.06, "isotope": "2H", "quadrupole_coupling_size_MHz": 0.197, "highest_NQR_line_MHz": 0.15}, "O1": {"Vzz_1e21_V_per_m2": 14.6, "asymmetry": 0.32, "isotope": "17O", "quadrupole_coupling_size_MHz": 9.05, "highest_NQR_line_MHz": 2.66}, "O2": {"Vzz_1e21_V_per_m2": 16.5, "asymmetry": 0.27, "isotope": "17O", "quadrupole_coupling_size_MHz": 10.2, "highest_NQR_line_MHz": 3.01}, "S": {"Vzz_1e21_V_per_m2": -19.6, "asymmetry": 0.19, "isotope": "33S", "quadrupole_coupling_size_MHz": 32.8, "highest_NQR_line_MHz": 16.5}, "Br": {"Vzz_1e21_V_per_m2": 73.6, "asymmetry": 0.06, "Vzz_axis": "towards a neighbouring C", "isotope": "79Br", "quadrupole_coupling_size_MHz": 550, "highest_NQR_line_MHz": 275}}}, "structure": {"cell": {"a": 8.174, "b": 9.217, "c": 11.513, "alpha": 73.38, "beta": 83.54, "gamma": 68.18}, "sites": [["C", "2i", -0.01, -0.0019, 0.193], ["C", "2i", 0.0217, 0.5578, 0.6903], ["C", "2i", 0.0548, 0.9285, 0.7124], ["C", "2i", 0.0767, 0.3018, 0.2767], ["C", "2i", 0.1089, 0.5169, 0.1368], ["C", "2i", 0.1422, 0.0218, 0.86], ["C", "2i", 0.1398, 0.5205, 0.5906], ["C", "2i", 0.1505, 0.6422, 0.4876], ["C", "2i", 0.161, 0.348, 0.1632], ["C", "2i", 0.1686, 0.6097, 0.0374], ["C", "2i", 0.2264, 0.8788, 0.6674], ["C", "2i", 0.2466, 0.3593, 0.5964], ["C", "2i", 0.2667, 0.604, 0.3944], ["C", "2i", 0.2738, 0.2669, 0.0829], ["C", "2i", 0.2843, 0.5285, 0.9593], ["C", "2i", 0.3146, 0.9701, 0.8176], ["C", "2i", 0.357, 0.8997, 0.7211], ["C", "2i", 0.3328, 0.3606, 0.983], ["C", "2i", 0.3632, 0.3219, 0.503], ["C", "2i", 0.3744, 0.4442, 0.4017], ["H", "2i", 0.0654, 0.7671, 0.4788], ["H", "2i", 0.1115, 0.079, 0.9339], ["H", "2i", 0.1262, 0.957, 0.1629], ["H", "2i", 0.1303, 0.7394, 0.0206], ["H", "2i", 0.2388, 0.2638, 0.6749], ["H", "2i", 0.2734, 0.7003, 0.3162], ["H", "2i", 0.2576, 0.8246, 0.5918], ["H", "2i", 0.3142, 0.1372, 0.0992], ["H", "2i", 0.3369, 0.5953, 0.8808], ["H", "2i", 0.4155, 0.9887, 0.8581], ["H", "2i", 0.4474, 0.1965, 0.5115], ["H", "2i", 0.4665, 0.4166, 0.3287], ["H", "2i", 0.4915, 0.8642, 0.6876], ["O", "2i", -0.004, 0.5734, 0.2235], ["O", "2i", 0.2869, -0.0025, 0.317], ["S", "2i", 0.1131, 0.0979, 0.3588], ["Br", "2i", 0.5099, 0.7439, 0.1277]], "relaxed_in": "r²SCAN+rVV10", "starting_structure": "a measured one from the Crystallography Open Database"}, "ground_state": {"method": "r²SCAN+rVV10", "program": "dft", "energy_above_hull_meV_per_atom": 247, "magnetic_order": "none"}, "notes_on_the_results": {"notes": ["By Löwdin's projections, Br's p orbital along the axis of Vzz holds 1.20 electrons, and the two across it 1.94 each on average. These counts move charge from anions to cations, so they compare only between sites with like neighbours, and to about 0.03 electron. In our tests such counts followed large changes of a gradient, but not always those of about 10%.", "Where the asymmetry is near 1, Vzz's sign and axis say little.", "The remaining notes are on the crystal's structure and ground state.", "Its volume ends 7% smaller than in the measured structure from which it began. The calculation leaves out thermal and zero-point expansion."]}, "run_times": {"this_property": ["r²SCAN+rVV10 single point with electric field gradients (74 atoms, 60 k-points): 47 s on 16 vCPUs (Intel Xeon).", "r²SCAN+rVV10 single point (74 atoms, 60 k-points): 82 s on 16 vCPUs (Intel Xeon).", "Together these used 34 vCPU-minutes."]}}